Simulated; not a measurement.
{"formula": "PrScO3", "space_group": "Pnma", "property": "the f ion's valence, multiplet and levels, and the gap that they leave", "method": {"name": "the Hubbard-I limit, starting from the crystal as relaxed in r²SCAN", "program": "Elk 10.2.4; Quantum ESPRESSO 7.5 for the free ion's tabulated level and orbital", "run_in": "PBEsol", "as_run": ["Hubbard-I limit, from all-electron PBEsol without spin in Elk, with Pr's 4f electrons held in its core. The model omits their mixing with the bands, and their crystal field. The count is changed on every Pr at once, so a dilute one's levels may differ."], "by_quantity": ["band gap: PBEsol with Hubbard-I f levels; probably, if the other bands' is wider than in PBEsol", "effective moment of the f ion: the free ion's multiplets, at 300 K", "position of the lowest empty 4f level, valence of the f ion: Hubbard-I limit"], "in_general": "All-electron PBEsol holds the f electrons in the core. Half an electron more or fewer gives the energy to gain or lose one. The free ion's multiplets are added, scaled to the lanthanides' measured spectra and ionisation energies (NIST). Mixing, crystal field and relaxation are left out. The loss energy is within 0.4 eV of EuO's and Ce₂O₃'s measured gaps, the gain energy 1 eV under Eu₂O₃'s (arXiv:1203.6771, cond-mat/0503667). Elk gives the crystal's levels, Quantum ESPRESSO the free ion's level and orbital, and TRIQS its multiplets. Our own scripts integrate the orbital's repulsion, add these up and choose the valence.", "caveats": ["PBEsol puts the filled bands too high.", "The f level, and any gap that it sets, moves by about 0.3 eV with the size of the sphere in which the f electrons are held.", "Our PAW files hold the 4f electrons of Pr in the core, as those of a trivalent ion, so its 4f moments and levels are left out unless a method treats that shell by name."]}, "notes": ["Hubbard-I limit, from all-electron PBEsol without spin in Elk, with Pr's 4f electrons held in its core. The model omits their mixing with the bands, and their crystal field. The count is changed on every Pr at once, so a dilute one's levels may differ."], "structure": {"cell": {"a": 5.812, "b": 8.054, "c": 5.618}, "sites": [["Pr", "4c", 0.0536, 0.25, 0.4855], ["Sc", "4a", 0, 0, 0], ["O", "4c", 0.4638, 0.25, 0.603], ["O", "8d", 0.2023, 0.5548, 0.7017]], "relaxed_in": "r²SCAN", "starting_structure": "a measured one from the Crystallography Open Database"}, "values": {"f_ion's_valence_in_the_Hubbard-I_limit": 3, "energy_to_lift_an_f_electron_into_the_empty_bands_in_the_Hubbard-I_limit_in_eV": 5.5, "energy_to_bring_an_electron_from_the_filled_bands_into_the_f_shell_in_the_Hubbard-I_limit_in_eV": 5.6, "gap_in_the_Hubbard-I_limit_where_it_is_zero_or_a_4f_level_sets_it_in_eV": "5.5 (probably, if the other bands' is wider than in PBEsol)", "PBEsol_gap_of_the_bands_other_than_f_at_the_valence_in_the_Hubbard-I_limit_in_eV": 4.3, "free_f_ion's_effective_moment_at_300_K_in_μB": 3.6}, "notes_on_the_results": {"notes": ["Pr is trivalent here, with two 4f electrons. For each Pr, it would cost 5.5 eV to lift one into the empty bands and 5.6 eV to bring one in from the filled bands.", "With trivalent Pr, the other bands have a gap of 4.3 eV, which PBEsol usually makes 1 to 2 eV too small. PBEsol puts the filled bands too high. With Eu³⁺ filling the cells of 15 hosts, the cost of gaining an electron came out 0.2 to 2 eV under the peak of its charge-transfer absorption in them (Dorenbos, J. Mater. Chem. C 11, 8129, 2023), and least so beside Ti, V or S. Since the other bands' true gap is wider, the smallest is probably that from 4f to the empty bands, here 5.5 eV.", "The cost of lifting an electron can lie well above the absorption edge where the empty bands are another cation's, and in some compounds of Ce and Pr.", "Before rounding, the two costs add up to 11.1 eV. Of that, 4.3 eV is the bands' gap, and −0.2 eV comes from Hund's rules and spin–orbit coupling. The other 6.9 eV is mostly the screened repulsion U between evenly spread 4f electrons, and partly the Fermi level's shift as the other bands fill or empty.", "The free ion's ground multiplet is ³H4, with g = 0.81 and a saturated moment of 3.2 μB, and the next lies 267 meV higher. Its effective moment at 300 K is 3.6 μB.", "Leaving the ion in an excited multiplet gives further strong peaks, which cost up to 3.1 eV more in inverse photoemission."], "on_the_method": {"caveats": ["Since the other bands' true gap is wider, the smallest is probably that from 4f to the empty bands, here 5.5 eV."]}}, "run_times": {"this_calculation": ["Elk, PBEsol all-electron ground state with f electrons in the core, 3 runs (20 atoms): 5.3 to 5.6 min each on 16 vCPUs (AMD EPYC), summing to 16 min."]}}